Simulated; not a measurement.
{"subject": "A step of wet etching: the Zr–O bond of Zr(OH)₃–OZr(OH)₃, attacked in water by HF with H₃O⁺, with 3 further water molecules", "context": "The cluster is a free molecule that stands for one site of ZrO₂, with no lattice to hold it. A metal starts with at most four neighbours here, fewer than it has in many solids, and so may react far more easily than its film. Its levels include its uptake of water, which is taken to be fast, so they aren't like for like with a nonmetal's. It can take up only the case's own few waters, which it shares with any second metal, so it may still have too few. The etchant is met in acidified HF. Clusters and etchants are crossed systematically, so this needn't be a workable etch, and one step's rate isn't a film's etch rate.", "cluster_smiles": "[OH][Zr]([OH])([OH])[O:2][Zr:1]([OH])([OH])[OH]", "etchant_smiles": "[FH:3].[OH3+]", "numbered_atoms": "1 is the centre, 2 leaves it, and 3 or an atom like it attacks. Protons on N, O, S and halogens are free to move, so the names are of the starting forms.", "total_charge": 1, "method": {"search": "A learned potential (OrbMol-v2), with a correction for the solvent that we fitted to DFT, searched at random for the complexes, intermediates and saddles, with protons passing directly or by way of the other molecules. It kept only paths on which the named etchant breaks the named bond, though a water may bind the centre too, and which leave the cluster's other bonds whole. So an attack by another of the molecules, on another bond or on a capping group may be faster. It also left out structures with a further bridge to a metal, which can be much lower. Most of that search ran on a quicker network that we taught to copy the potential, which then refined the lowest. A second search tried more of the waters on each metal, and other ways of sharing them and their protons, at the minima and saddles of the likelier paths, and a third did so again at those that then seemed to decide the barrier. DFT converged those that seemed clearly lower, and ωB97M-V chose among them. B3LYP-D4 binds each of a metal's ligands about 10 kJ/mol more weakly than ωB97M-V. That, and its liking for H₃O⁺, were then allowed for in choosing those forms, the paths and the side wells. All structures are closed shells, so no path by way of radicals, or of the solid's own electrons and holes, was searched.", "structures_and_vibrations": "B3LYP-D4 in PySCF, in a C-PCM continuum of water with SMD's radii (but at least 2 Å for metals), then converged the lowest candidates, followed each saddle downhill to both its ends by relaxations in short steps, and gave the vibrations, by differences of its forces. Its basis is def2-SVP on H to F, and def2-TZVP on heavier atoms without the main groups' f functions, with diffuse functions on N, chalcogens and halogens. Every structure, vibration and energy here is from DFT or beyond. ", "energies": "Final energies are single points by PySCF, in the def2-TZVPD basis with density fitting, in SMD's continuum of water at 25 °C, with SMD18's radii for Br and I and at least 2 Å for each metal. Elements past Kr have def2's scalar-relativistic core potentials, and there is no other relativity, no spin–orbit coupling and no counterpoise correction. The second continuum is C-PCM, with 1.2 times the van der Waals radii (1.32 Å for H, and at least 2.4 Å for metals) and no surface tensions. The values in a vacuum are on the same structures. There most ions with two or more negative charges don't bind their last electrons, which only the basis holds in. CCSD(T) is a composite estimate of its basis limit in a vacuum, with ωB97M-V's solvation energy added: Hartree–Fock in quadruple zeta, MP2's correlation extrapolated from triple and quadruple zeta (both by PySCF), and Psi4's DLPNO-CCSD(T) less its local MP2 in triple zeta, with its normal cut-offs, but for a tight one on pairs and looser ones on triples. The bases are jun-cc-pV(n+d)Z for H, B to F and Al to Cl, cc-pwCVnZ for the d block, and aug-cc-pwCVnZ less its highest diffuse shell for the heavier p block, with core potentials from Cu on. The d block's outer cores and the heavier p block's d shells are correlated, and other cores are frozen. On 14 small reactions of ours, the local approximation was 0.014 eV (0.6% of their mean size) from canonical CCSD(T) on average, and at most 0.04 eV (3%), and bound every complex a little too weakly.", "charges_and_bond_orders": "Charges, Wiberg's bond orders (both in intrinsic atomic orbitals) and frontier levels are ωB97M-V's in SMD. Atoms are numbered by their lines in that point's own structure, and angles are in degrees.", "free_energies": "A free energy adds to each method's energy the zero-point and thermal terms of a rigid rotor and harmonic oscillator, with Grimme's free-rotor entropy for soft modes, at 1 mol/L. Each state is the lowest arrangement that was found for it, with no symmetry number or entropy of conformers, so values are for one bond. Changes of conformer and of hydrogen bonds, the moves of protons away from an intermediate's centre or within the reactants' and products' complexes, and a metal's uptake of water are all taken to be fast.", "barriers_and_rates": "The barrier is the largest rise in free energy along the path, from the separate reactants, their complex, or any intermediate that is reached before that rise's top. B3LYP-D4, with estimated thermal terms, judges which minima off the path are so reached. But where such a minimum seemed deep enough to raise the barrier, and its way in lay within about 30 kJ/mol of that top, ωB97M-V at 25 °C settles it for all methods. Every method's barrier is along the path that is lowest by ωB97M-V, which needn't be its own lowest. Rates are Eyring's, with no tunnelling or recrossing. The continuum is that of pure water at 25 °C at every temperature, which is a rough stand-in for a hot or concentrated bath, and its own entropy is counted in the energy. Bringing molecules together costs a gas's entropy here, so a barrier from the separate reactants probably grows too fast with temperature, by roughly 15 kJ/mol in 100 K, and these rates give no reliable activation energy."}, "known_errors": "These calculations missed their check against measurements, in every method. On 31 measured rates of molecules in water, ωB97M-V's barriers are 13 kJ/mol (17%) off on average, which is over a hundredfold in rate. It orders 49 of 53 clearly different pairs of molecules' rates rightly, but its differences are about as far off as the measured ones are large. Against 19 etch rates of Si, Ge and their compounds, each taken as one site's barrier, it's 27 kJ/mol (30%) off, and orders only 16 of 21 clear pairs rightly, so it doesn't predict selectivities. Its 22 activation energies are 30 kJ/mol (51%) too low on average. No molecule tested an oxidation, fluoride's attack on Si, or any bond of Si or Ge but Si–O, and nothing tested HfO₂, ZrO₂, a low-k film or any III–V compound but AlN. For metals, ωB97M-V's barriers are 15 kJ/mol (29%) too low on average for eight exchanges on dissolved Al and Ga. Against nine etch rates of metals' oxides they are 44 (54%) too low, and order only 8 of 14 clear pairs rightly. In our own tests, three new searches in place of the one, with an earlier and less thorough way of following them up, moved 102 barriers by 4 kJ/mol (6%) on average, 13 of them by over 10, and by at most 26. Converging and vibrating the structures again in a triple-zeta basis on every atom moved 21 smaller cases' barriers by 1.2 kJ/mol (1.4%) on average, and by at most 4. The forces leave out the grid's response. Adding it, on a finer grid, moved 34 structures' free energies by 0.3 kJ/mol on average (0.4% of a typical barrier), and by at most 3.", "separate_reactants": {"about": "The zero of every level is the cluster alone at 1 mol/L, and the etchant together with its waters at 1 mol/L, each in the continuum. That leaves out the coming together of HF and H₃O⁺ from a dilute bath, whose free energy is +21 kJ/mol by ωB97M-V at 1 mol/L, from three waters round each. Its metal has taken up no more water there, so the other levels include any that it then binds.", "cluster": {"centre": "Zr6", "centre's_charge": 1.84, "centre's_neighbours": [{"atoms": "Zr6–O5", "group": "O(Zr), which leaves", "length_ang": 1.965, "bond_order": 0.93, "charge": -0.84, "hydrogen_bonds_accepted": 0}, {"atoms": "Zr6–O7", "group": "OH", "length_ang": 2.01, "bond_order": 0.8, "charge": -0.86, "hydrogen_bonds_accepted": 1, "angle_from_the_leaving_atom": 103}, {"atoms": "Zr6–O8", "group": "OH", "length_ang": 1.994, "bond_order": 0.86, "charge": -0.87, "hydrogen_bonds_accepted": 0, "angle_from_the_leaving_atom": 111}, {"atoms": "Zr6–O9", "group": "OH", "length_ang": 1.986, "bond_order": 0.89, "charge": -0.86, "hydrogen_bonds_accepted": 0, "angle_from_the_leaving_atom": 114}], "highest_filled_eV": -10.892, "lowest_empty_eV": 0.507}, "etchant_with_its_waters": {"molecules": "HF + H₃O⁺ + 3 H₂O", "highest_filled_eV": -12.274, "imaginary_modes_counted_as_real_per_cm": ["30i"]}}, "mechanism": "binding first: the metal takes a new group, beside its waters or in place of one, and the bond breaks afterwards", "lowest_path_found": [{"point": "the reactants' complex", "molecules": "Zr₂H₁₆O₁₁²⁺ + F⁻", "free_energy_at_25_C_kJ_per_mol": {"ωB97M-V": -133.3, "PBE0-D3(BJ)": -99.9, "r²SCAN-D4": -120.4, "LC-ωPBE-D3(BJ)": -125.5, "ωB97M-V in C-PCM": -174.6}, "energy_without_thermal_terms_by_ωB97M-V_kJ_per_mol": -219.9, "centre": "Zr6", "centre's_charge": 1.75, "centre's_neighbours": [{"atoms": "Zr6–O5", "group": "O(Zr), which leaves", "length_ang": 1.978, "bond_order": 0.92, "charge": -0.79, "hydrogen_bonds_accepted": 0}, {"atoms": "Zr6–O7", "group": "OH₂", "length_ang": 2.342, "bond_order": 0.29, "charge": -0.7, "hydrogen_bonds_accepted": 0, "angle_from_the_leaving_atom": 161}, {"atoms": "Zr6–O8", "group": "OH₂", "length_ang": 2.226, "bond_order": 0.41, "charge": -0.73, "hydrogen_bonds_accepted": 0, "angle_from_the_leaving_atom": 91}, {"atoms": "Zr6–O9", "group": "OH", "length_ang": 1.997, "bond_order": 0.89, "charge": -0.84, "hydrogen_bonds_accepted": 0, "angle_from_the_leaving_atom": 106}, {"atoms": "Zr6–O11", "group": "OH₂", "length_ang": 2.27, "bond_order": 0.36, "charge": -0.71, "hydrogen_bonds_accepted": 0, "angle_from_the_leaving_atom": 80}, {"atoms": "Zr6–O12", "group": "OH", "length_ang": 2.056, "bond_order": 0.69, "charge": -0.84, "hydrogen_bonds_accepted": 1, "angle_from_the_leaving_atom": 98}]}, {"point": "saddle 1", "what": "Between the two ends of its descents, Zr6–F10 forms.", "unstable_mode_per_cm": "107i", "that_mode_mostly_changes": ["Zr6–F10"], "free_energy_at_25_C_kJ_per_mol": {"ωB97M-V": -102.8, "PBE0-D3(BJ)": -75.9, "r²SCAN-D4": -93.3, "LC-ωPBE-D3(BJ)": -94.4, "ωB97M-V in C-PCM": -136.4}, "energy_without_thermal_terms_by_ωB97M-V_kJ_per_mol": -197.0, "centre": "Zr6", "centre's_charge": 1.79, "centre's_neighbours": [{"atoms": "Zr6–O5", "group": "O(Zr), which leaves", "length_ang": 1.98, "bond_order": 0.85, "charge": -0.81, "hydrogen_bonds_accepted": 0}, {"atoms": "Zr6–O7", "group": "OH₂", "length_ang": 2.253, "bond_order": 0.37, "charge": -0.7, "hydrogen_bonds_accepted": 0, "angle_from_the_leaving_atom": 84}, {"atoms": "Zr6–O8", "group": "OH₂", "length_ang": 2.223, "bond_order": 0.4, "charge": -0.71, "hydrogen_bonds_accepted": 0, "angle_from_the_leaving_atom": 85}, {"atoms": "Zr6–O9", "group": "OH", "length_ang": 1.973, "bond_order": 0.95, "charge": -0.82, "hydrogen_bonds_accepted": 0, "angle_from_the_leaving_atom": 116}, {"atoms": "Zr6–F10", "group": "F", "length_ang": 2.986, "bond_order": 0.07, "charge": -0.67, "hydrogen_bonds_accepted": 3, "angle_from_the_leaving_atom": 76}, {"atoms": "Zr6–O12", "group": "OH", "length_ang": 2.0, "bond_order": 0.86, "charge": -0.88, "hydrogen_bonds_accepted": 0, "angle_from_the_leaving_atom": 136}]}, {"point": "intermediate 1", "what": "an intermediate with the bond whole, and a new group other than water on the metal", "molecules": "Zr₂H₁₄O₁₀F⁺ + H₂O", "free_energy_at_25_C_kJ_per_mol": {"ωB97M-V": -177.6, "PBE0-D3(BJ)": -141.3, "r²SCAN-D4": -161.1, "LC-ωPBE-D3(BJ)": -168.3, "ωB97M-V in C-PCM": -224.6}, "energy_without_thermal_terms_by_ωB97M-V_kJ_per_mol": -264.0, "centre": "Zr6", "centre's_charge": 1.76, "centre's_neighbours": [{"atoms": "Zr6–O5", "group": "O(Zr), which leaves", "length_ang": 1.979, "bond_order": 0.9, "charge": -0.79, "hydrogen_bonds_accepted": 0}, {"atoms": "Zr6–O8", "group": "OH", "length_ang": 2.048, "bond_order": 0.73, "charge": -0.84, "hydrogen_bonds_accepted": 1, "angle_from_the_leaving_atom": 90}, {"atoms": "Zr6–O9", "group": "OH", "length_ang": 2.069, "bond_order": 0.65, "charge": -0.85, "hydrogen_bonds_accepted": 1, "angle_from_the_leaving_atom": 97}, {"atoms": "Zr6–F10", "group": "F", "length_ang": 2.004, "bond_order": 0.65, "charge": -0.59, "hydrogen_bonds_accepted": 0, "angle_from_the_leaving_atom": 103}, {"atoms": "Zr6–O12", "group": "OH₂", "length_ang": 2.308, "bond_order": 0.31, "charge": -0.73, "hydrogen_bonds_accepted": 0, "angle_from_the_leaving_atom": 89}, {"atoms": "Zr6–O14", "group": "OH₂", "length_ang": 2.35, "bond_order": 0.28, "charge": -0.71, "hydrogen_bonds_accepted": 0, "angle_from_the_leaving_atom": 177}]}, {"point": "saddle 2", "what": "Between the two ends of its descents, H18 moves from O7 to O11 and H25 moves from O11 to O5.", "unstable_mode_per_cm": "462i", "that_mode_mostly_changes": ["O5–H25", "O11–H25", "O7–H18"], "free_energy_at_25_C_kJ_per_mol": {"ωB97M-V": -136.0, "PBE0-D3(BJ)": -104.7, "r²SCAN-D4": -128.1, "LC-ωPBE-D3(BJ)": -130.9, "ωB97M-V in C-PCM": -183.3}, "energy_without_thermal_terms_by_ωB97M-V_kJ_per_mol": -208.7, "centre": "Zr6", "centre's_charge": 1.77, "centre's_neighbours": [{"atoms": "Zr6–O5", "group": "O(Zr), which leaves", "length_ang": 1.988, "bond_order": 0.85, "charge": -0.84, "hydrogen_bonds_accepted": 1}, {"atoms": "Zr6–O8", "group": "OH", "length_ang": 2.035, "bond_order": 0.74, "charge": -0.83, "hydrogen_bonds_accepted": 1, "angle_from_the_leaving_atom": 92}, {"atoms": "Zr6–O9", "group": "OH", "length_ang": 2.049, "bond_order": 0.7, "charge": -0.84, "hydrogen_bonds_accepted": 1, "angle_from_the_leaving_atom": 98}, {"atoms": "Zr6–F10", "group": "F", "length_ang": 2.005, "bond_order": 0.65, "charge": -0.59, "hydrogen_bonds_accepted": 0, "angle_from_the_leaving_atom": 99}, {"atoms": "Zr6–O12", "group": "OH₂", "length_ang": 2.318, "bond_order": 0.3, "charge": -0.7, "hydrogen_bonds_accepted": 0, "angle_from_the_leaving_atom": 96}, {"atoms": "Zr6–O14", "group": "OH₂", "length_ang": 2.358, "bond_order": 0.27, "charge": -0.71, "hydrogen_bonds_accepted": 0, "angle_from_the_leaving_atom": 179}], "other_changing_bonds": [{"atoms": "O5–H25", "length_ang": 1.354, "bond_order": 0.29}, {"atoms": "O7–H18", "length_ang": 1.453, "bond_order": 0.23}, {"atoms": "O11–H18", "length_ang": 1.062, "bond_order": 0.59}, {"atoms": "O11–H25", "length_ang": 1.111, "bond_order": 0.53}]}, {"point": "intermediate 2", "what": "an intermediate with the bond whole, and a new group other than water on the metal", "molecules": "Zr₂H₁₄O₁₀F⁺ + H₂O", "free_energy_at_25_C_kJ_per_mol": {"ωB97M-V": -182.1, "PBE0-D3(BJ)": -145.0, "r²SCAN-D4": -162.3, "LC-ωPBE-D3(BJ)": -175.8, "ωB97M-V in C-PCM": -228.7}, "energy_without_thermal_terms_by_ωB97M-V_kJ_per_mol": -264.2, "centre": "Zr6", "centre's_charge": 1.78, "centre's_neighbours": [{"atoms": "Zr6–O5", "group": "OH(Zr), which leaves", "length_ang": 2.168, "bond_order": 0.46, "charge": -0.81, "hydrogen_bonds_accepted": 0}, {"atoms": "Zr6–O8", "group": "OH₂", "length_ang": 2.273, "bond_order": 0.34, "charge": -0.72, "hydrogen_bonds_accepted": 0, "angle_from_the_leaving_atom": 79}, {"atoms": "Zr6–O9", "group": "OH", "length_ang": 2.03, "bond_order": 0.75, "charge": -0.82, "hydrogen_bonds_accepted": 1, "angle_from_the_leaving_atom": 90}, {"atoms": "Zr6–F10", "group": "F", "length_ang": 1.99, "bond_order": 0.68, "charge": -0.58, "hydrogen_bonds_accepted": 0, "angle_from_the_leaving_atom": 89}, {"atoms": "Zr6–O12", "group": "OH", "length_ang": 1.964, "bond_order": 0.97, "charge": -0.81, "hydrogen_bonds_accepted": 0, "angle_from_the_leaving_atom": 164}, {"atoms": "Zr6–O14", "group": "OH₂", "length_ang": 2.275, "bond_order": 0.34, "charge": -0.73, "hydrogen_bonds_accepted": 0, "angle_from_the_leaving_atom": 85}]}, {"point": "saddle 3", "what": "Between the two ends of its descents, Zr6–O5 breaks.", "unstable_mode_per_cm": "117i", "that_mode_mostly_changes": ["O5–Zr6"], "free_energy_at_25_C_kJ_per_mol": {"ωB97M-V": -132.2, "PBE0-D3(BJ)": -102.3, "r²SCAN-D4": -117.6, "LC-ωPBE-D3(BJ)": -126.4, "ωB97M-V in C-PCM": -169.6}, "energy_without_thermal_terms_by_ωB97M-V_kJ_per_mol": -205.3, "centre": "Zr6", "centre's_charge": 1.85, "centre's_neighbours": [{"atoms": "Zr6–O5", "group": "OH(Zr), which leaves", "length_ang": 3.185, "bond_order": 0.05, "charge": -0.81, "hydrogen_bonds_accepted": 1}, {"atoms": "Zr6–O8", "group": "OH", "length_ang": 2.037, "bond_order": 0.74, "charge": -0.82, "hydrogen_bonds_accepted": 1, "angle_from_the_leaving_atom": 85}, {"atoms": "Zr6–O9", "group": "OH", "length_ang": 1.959, "bond_order": 0.98, "charge": -0.81, "hydrogen_bonds_accepted": 0, "angle_from_the_leaving_atom": 168}, {"atoms": "Zr6–F10", "group": "F", "length_ang": 1.999, "bond_order": 0.64, "charge": -0.58, "hydrogen_bonds_accepted": 1, "angle_from_the_leaving_atom": 60}, {"atoms": "Zr6–O12", "group": "OH", "length_ang": 2.039, "bond_order": 0.71, "charge": -0.84, "hydrogen_bonds_accepted": 1, "angle_from_the_leaving_atom": 76}, {"atoms": "Zr6–O14", "group": "OH₂", "length_ang": 2.289, "bond_order": 0.33, "charge": -0.73, "hydrogen_bonds_accepted": 0, "angle_from_the_leaving_atom": 81}], "other_imaginary_modes_counted_as_real_per_cm": ["22i"]}, {"point": "the products' complex", "molecules": "ZrH₈O₅F⁺ + ZrH₈O₆", "free_energy_at_25_C_kJ_per_mol": {"ωB97M-V": -165.6, "PBE0-D3(BJ)": -129.0, "r²SCAN-D4": -149.1, "LC-ωPBE-D3(BJ)": -159.6, "ωB97M-V in C-PCM": -219.6}, "energy_without_thermal_terms_by_ωB97M-V_kJ_per_mol": -234.9, "centre": "Zr6", "centre's_charge": 1.77, "centre's_neighbours": [{"atoms": "Zr6–O5", "group": "OH₂(Zr), which leaves", "length_ang": 6.589, "bond_order": 0, "charge": -0.7, "hydrogen_bonds_accepted": 0}, {"atoms": "Zr6–O1", "group": "OH", "length_ang": 1.995, "bond_order": 0.88, "charge": -0.85, "hydrogen_bonds_accepted": 0}, {"atoms": "Zr6–O8", "group": "OH", "length_ang": 1.972, "bond_order": 0.94, "charge": -0.82, "hydrogen_bonds_accepted": 0}, {"atoms": "Zr6–O9", "group": "OH₂", "length_ang": 2.252, "bond_order": 0.36, "charge": -0.73, "hydrogen_bonds_accepted": 0}, {"atoms": "Zr6–F10", "group": "F", "length_ang": 1.992, "bond_order": 0.67, "charge": -0.58, "hydrogen_bonds_accepted": 0}, {"atoms": "Zr6–O11", "group": "OH₂", "length_ang": 2.251, "bond_order": 0.36, "charge": -0.72, "hydrogen_bonds_accepted": 0}, {"atoms": "Zr6–O12", "group": "OH₂", "length_ang": 2.23, "bond_order": 0.38, "charge": -0.73, "hydrogen_bonds_accepted": 0}]}], "barrier": {"at_25_C_kJ_per_mol": {"ωB97M-V": 50.0, "PBE0-D3(BJ)": 42.7, "r²SCAN-D4": 44.7, "LC-ωPBE-D3(BJ)": 49.4, "ωB97M-V in C-PCM": 59.0}, "range_over_the_methods_kJ_per_mol": 16.3, "that_range_as_percent_of_ωB97M-V's_barrier": 33, "by_ωB97M-V_it_runs": "from intermediate 2 to saddle 3", "its_parts_by_ωB97M-V_kJ_per_mol": {"energy_in_a_vacuum": 46.9, "the_continuum": 12.0, "zero_point_energy": -6.2, "thermal_enthalpy": 0.5, "minus_T_times_entropy": -3.3}, "the_same_rise_by_the_structures'_B3LYP-D4_kJ_per_mol": 48.6}, "rates": [{"celsius": 25, "barrier_by_ωB97M-V_kJ_per_mol": 50.0, "log10_of_the_rate_per_second_with_1_mol_per_L_of_etchant_with_its_parts_together": {"ωB97M-V": 4.0, "PBE0-D3(BJ)": 5.3, "r²SCAN-D4": 5.0, "LC-ωPBE-D3(BJ)": 4.1, "ωB97M-V in C-PCM": 2.5}}, {"celsius": 80, "barrier_by_ωB97M-V_kJ_per_mol": 49.9, "log10_of_the_rate_per_second_with_1_mol_per_L_of_etchant_with_its_parts_together": {"ωB97M-V": 5.5, "PBE0-D3(BJ)": 6.6, "r²SCAN-D4": 6.3, "LC-ωPBE-D3(BJ)": 5.6, "ωB97M-V in C-PCM": 4.2}}], "net_reaction": {"about": "That bond's reaction with the neutral reagent, between separate molecules in the continuum with no explicit water, each at 1 mol/L but for water, which is pure. Against eight measured equilibria, ωB97M-V's net reactions are 28 kJ/mol (109%) too favourable for the four in which HF replaces a borate's OH, and 6 (47%) off on average for the rest. Against the NBS tables (Wagman et al., J. Phys. Chem. Ref. Data 11, Suppl. 2, 1982), ωB97M-V in SMD hydrates a lone HF 14 kJ/mol (43%) too weakly, and a water 4 kJ/mol (16%) too strongly, which by itself makes the side with HF too high.", "smiles": "F + [OH][Zr]([OH])([OH])[O][Zr]([OH])([OH])[OH] >> [OH][Zr]([OH])([OH])[F] + [OH][Zr]([OH])([OH])[OH]", "free_energy_at_25_C_kJ_per_mol": {"ωB97M-V": -51.7, "PBE0-D3(BJ)": -47.3, "r²SCAN-D4": -50.2, "LC-ωPBE-D3(BJ)": -54.2, "CCSD(T)": -39.8, "ωB97M-V in C-PCM": -50.4}, "energy_without_thermal_terms_by_ωB97M-V_kJ_per_mol": -27.8}, "other_saddles_or_held_points": {"about": "These are the structures' own B3LYP-D4 energies, with no thermal terms, above the reactants' complex. None is on the paths above.", "list": [{"between": ["the products' complex", "an intermediate with the bond whole, and a new group other than water on the metal"], "is_a_saddle": true, "energy_kJ_per_mol": 16.4, "changing_bonds_ang": ["O–Zr 2.83"]}, {"between": ["intermediate 2", "an intermediate with the bond whole, and a new group other than water on the metal"], "is_a_saddle": true, "energy_kJ_per_mol": 22.8, "changing_bonds_ang": ["O–H 1.23", "O–H 1.50", "O–H 1.20", "O–H 1.04"]}, {"between": ["the reactants' complex", "intermediate 2"], "is_a_saddle": true, "energy_kJ_per_mol": 30.9, "changing_bonds_ang": ["Zr–F 3.05"]}]}, "starts_in_the_search": 10582, "series": ["M(OH)₃–OM(OH)₃, in which what changes is the element M", "Zr(OH)₃–OZr(OH)₃ with each etchant"], "structures_ang": {"the separate cluster": ["O -2.193 0.197 0.410", "Zr -0.830 1.626 0.613", "O -0.705 2.315 2.484", "O -1.152 3.175 -0.607", "O 0.803 0.642 0.095", "Zr 1.154 -1.198 -0.498", "O -0.678 -2.026 -0.481", "O 2.355 -2.143 0.782", "O 2.017 -1.304 -2.283", "H -1.859 -0.671 0.086", "H -0.730 1.782 3.292", "H -1.416 3.128 -1.537", "H -1.011 -2.685 -1.108", "H 2.250 -2.194 1.743", "H 1.997 -0.644 -2.992"], "the reactants' complex": ["O -1.413 -2.238 -0.222", "Zr -1.507 -0.606 1.015", "O -1.637 1.502 1.844", "O -1.699 0.681 -0.858", "O 0.463 -0.466 0.947", "Zr 1.861 -0.173 -0.420", "O 3.156 -0.451 -2.352", "O 2.232 1.879 0.359", "O 3.584 -0.710 0.434", "F 0.190 2.999 1.110", "O 1.049 -2.169 -1.132", "O 0.708 0.839 -1.789", "O -1.923 -1.356 2.795", "O -3.813 -0.474 0.687", "H 1.374 2.384 0.681", "H -1.733 1.586 2.804", "H -0.795 0.831 -1.303", "H 3.877 -1.101 -2.368", "H 2.896 1.962 1.061", "H 4.519 -0.567 0.235", "H 1.154 -2.426 -2.061", "H -0.880 2.144 1.554", "H 2.727 -0.492 -3.222", "H 0.078 -2.307 -0.880", "H -2.123 1.549 -0.774", "H 0.960 1.493 -2.455", "H -2.564 -1.290 3.514", "H -2.143 -2.705 -0.652", "H -4.192 0.093 -0.005", "H -4.406 -0.408 1.453"], "saddle 1": ["O -2.487 1.135 -0.252", "Zr -0.717 1.310 0.782", "O -1.681 1.593 2.881", "O 1.121 0.901 2.091", "O 0.419 0.711 -0.696", "Zr 0.490 -0.580 -2.196", "O 2.665 -0.760 -1.636", "O -1.712 -0.285 -2.277", "O 0.895 0.178 -3.972", "F 0.370 -2.304 0.239", "O 2.484 -1.118 0.991", "O 0.269 -2.556 -2.414", "O -0.503 3.275 0.813", "O -1.175 -0.805 1.438", "H -2.322 -0.993 -2.533", "H -2.141 2.419 3.100", "H 1.704 0.154 1.771", "H 2.796 -0.883 -0.652", "H -2.137 0.262 -1.531", "H 1.088 1.106 -4.171", "H -2.173 0.876 3.312", "H 1.684 -1.694 0.777", "H 3.208 -1.429 -2.084", "H 3.097 -1.664 1.505", "H 1.001 0.782 3.046", "H 0.202 -2.979 -1.536", "H -0.742 4.031 1.365", "H -3.035 1.906 -0.459", "H -2.092 -1.105 1.347", "H -0.575 -1.486 0.950"], "intermediate 1": ["O -1.353 -0.052 -1.327", "Zr -1.520 -0.793 0.822", "O -3.751 -0.560 0.189", "O -1.249 -2.633 -0.002", "O 0.368 -0.352 1.166", "Zr 1.733 0.868 0.414", "O -2.244 -1.285 2.592", "O 0.637 2.490 1.016", "O 1.031 0.890 -1.532", "F 3.201 0.796 1.777", "O 1.156 -2.797 -1.265", "O 2.867 -0.961 -0.420", "O -1.804 1.480 1.214", "O 3.359 2.256 -0.562", "H -0.425 0.335 -1.513", "H -4.411 -0.396 0.882", "H -1.517 -3.470 0.406", "H -4.018 -0.022 -0.574", "H 0.789 3.408 0.748", "H 1.543 0.638 -2.313", "H -2.477 1.975 0.724", "H -1.998 0.585 -1.669", "H -3.086 -1.439 3.040", "H 0.963 -2.700 -2.210", "H 0.271 -2.747 -0.813", "H 3.497 -1.407 0.168", "H -0.939 1.990 1.131", "H 2.240 -1.672 -0.758", "H 3.136 2.830 -1.312", "H 3.997 2.747 -0.019"], "saddle 2": ["O -1.703 0.269 -1.730", "Zr -1.992 -0.729 0.305", "O -3.873 -0.069 0.219", "O -2.158 -2.509 -0.592", "O 0.121 -0.751 0.440", "Zr 1.599 0.342 -0.316", "O -2.040 -1.406 2.289", "O 0.887 2.049 0.533", "O 0.826 0.605 -2.195", "F 3.052 -0.147 0.977", "O 0.370 -1.818 2.623", "O 2.661 -1.409 -1.401", "O -1.606 1.430 1.088", "O 3.369 1.634 -1.188", "H -0.745 0.425 -2.019", "H -4.390 0.744 0.274", "H -2.900 -2.866 -1.101", "H -0.681 -1.695 2.712", "H 1.182 2.951 0.348", "H 1.188 0.368 -3.059", "H -2.240 2.127 0.864", "H -2.181 1.100 -1.878", "H -2.588 -0.974 2.960", "H 0.796 -1.226 3.266", "H 0.423 -1.337 1.623", "H 3.532 -1.736 -1.124", "H -0.687 1.792 0.902", "H 2.614 -1.517 -2.364", "H 3.159 2.297 -1.865", "H 4.006 2.057 -0.588"], "intermediate 2": ["O 1.434 1.578 1.630", "Zr -0.531 1.297 1.204", "O -0.571 2.210 -0.612", "O -2.600 0.507 0.587", "O 0.094 -0.644 0.466", "Zr -0.197 -1.646 -1.434", "O -0.921 -0.080 3.034", "O 2.072 -1.610 -1.285", "O -2.164 -1.144 -1.392", "F -0.281 -3.377 -0.456", "O 3.246 0.234 0.167", "O 0.051 -2.404 -3.229", "O -1.343 2.646 2.384", "O 0.141 0.411 -2.346", "H 1.771 2.278 2.207", "H -1.323 2.730 -0.930", "H -3.128 0.074 1.276", "H -1.586 0.184 3.691", "H 2.599 -1.740 -2.088", "H -2.709 -0.986 -2.176", "H 0.775 -1.052 1.023", "H 3.903 -0.135 0.776", "H -1.042 -1.032 2.887", "H 2.602 0.735 0.741", "H -2.532 -0.146 -0.182", "H 0.552 -2.585 -4.033", "H -1.764 2.829 3.233", "H 2.536 -0.910 -0.725", "H 1.028 0.602 -2.687", "H -0.112 1.176 -1.733"], "saddle 3": ["O -0.497 1.527 -1.051", "Zr -1.960 -0.129 -0.600", "O -3.405 -1.209 0.218", "O -1.761 0.882 1.424", "O -0.344 -1.295 -0.284", "Zr 2.101 -0.054 1.335", "O -3.361 1.718 -0.852", "O 0.667 1.024 2.300", "O 3.706 0.330 2.390", "F 1.310 -1.796 1.912", "O 1.570 -1.826 -2.076", "O 1.945 1.123 -0.323", "O -2.285 -0.477 -2.520", "O 3.272 -1.351 -0.144", "H -0.740 2.452 -0.894", "H -3.787 -1.311 1.100", "H -2.317 0.531 2.137", "H -3.705 2.146 -0.050", "H 0.847 1.855 2.765", "H 4.420 0.960 2.209", "H -0.149 -1.807 0.517", "H 1.483 -2.740 -2.386", "H -4.119 1.614 -1.451", "H 0.792 -1.670 -1.472", "H -0.819 0.966 1.797", "H 2.467 0.940 -1.118", "H -2.207 -0.032 -3.374", "H 0.474 1.410 -0.769", "H 2.717 -1.623 -0.941", "H 3.686 -2.158 0.203"], "the products' complex": ["O 2.010 -3.894 0.069", "Zr -1.082 1.500 -0.532", "O -0.685 1.295 1.463", "O -1.919 -0.348 -0.668", "O -1.251 1.938 -2.815", "Zr 1.198 -2.569 1.320", "O 0.765 0.877 -1.195", "O 2.707 -2.378 2.575", "O -0.207 -1.094 2.280", "F 0.084 -3.833 2.382", "O -0.325 -2.346 -0.323", "O 2.000 -0.719 0.369", "O 0.021 3.558 -0.438", "O -2.702 2.670 -0.516", "H 1.633 -4.317 -0.715", "H -0.341 1.997 2.034", "H -2.859 -0.550 -0.553", "H 3.451 -1.816 2.824", "H 0.924 3.647 -0.782", "H -1.036 -1.421 2.661", "H -0.784 1.376 -3.454", "H -0.114 -2.688 -1.205", "H 1.286 1.187 -1.947", "H -0.972 -1.571 -0.447", "H 2.652 -0.194 0.858", "H 1.514 -0.086 -0.276", "H -0.444 4.382 -0.657", "H -0.377 -0.136 1.969", "H -2.116 2.144 -3.205", "H -3.027 3.389 -1.075"]}, "run_times": ["search by a learned potential (OrbMol-v2) plus a model of solvation (30 atoms): 588 s on 32 vCPUs (Intel Xeon).", "convergence of saddles, with the descents to their ends, by B3LYP-D4 in C-PCM water, in PySCF, 9 runs (30 atoms): 524 to 1,423 s each on 16 vCPUs (AMD EPYC, Intel Xeon).", "relaxation of the lowest candidates by B3LYP-D4 in C-PCM water, in PySCF, 7 runs (30 atoms): 589 to 1,307 s each on 16 vCPUs (AMD EPYC, Intel Xeon).", "search by a learned potential (OrbMol-v2) plus a model of solvation, 5 runs (15 to 30 atoms): 187 to 2,513 s each on 16 vCPUs (AMD EPYC, Intel Xeon).", "vibrations by B3LYP-D4 in C-PCM water, in PySCF, 7 runs (30 atoms): 851 to 1,307 s each on 32 vCPUs (AMD EPYC, Intel Xeon).", "def2-TZVPD single points in PySCF, in four functionals in SMD water, and in ωB97M-V also in C-PCM and a vacuum, 15 runs (30 atoms): 774 to 1,412 s each on 8 vCPUs (AMD EPYC, Intel Xeon).", "relaxation of the lowest candidates by B3LYP-D4 in C-PCM water, in PySCF (15 atoms): 233 s on 8 vCPUs (AMD EPYC).", "vibrations by B3LYP-D4 in C-PCM water, in PySCF (15 atoms): 340 s on 16 vCPUs (AMD EPYC).", "relaxation of the lowest candidates by B3LYP-D4 in C-PCM water, in PySCF, 8 runs (2 to 15 atoms): 12 to 165 s each on 4 vCPUs (AMD EPYC, Intel Xeon).", "vibrations by B3LYP-D4 in C-PCM water, in PySCF, 4 runs (2 to 15 atoms): 7 to 311 s each on 4 vCPUs (AMD EPYC).", "search by a learned potential (OrbMol-v2) plus a model of solvation, 3 runs (2 to 9 atoms): 11 to 240 s each on 4 vCPUs (AMD EPYC).", "def2-TZVPD single points in PySCF, in four functionals in SMD water, and in ωB97M-V also in C-PCM and a vacuum, 5 runs (2 to 15 atoms): 11 to 511 s each on 4 vCPUs (AMD EPYC)."]}